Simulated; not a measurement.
{"formula": "Bi12MnO20", "space_group": "C2", "property": "refractive index and optical absorption", "method": {"name": "r²SCAN+U by independent particles, moved to HSE06's gap, without excitons, local fields, phonons or spin–orbit coupling", "program": "dft", "known_error": "We have no test on magnets, and in our tests on 54 other crystals with direct gaps over 1.2 eV, it missed the refractive index measured below the gap by 3% on average."}, "notes": ["In a magnet one shift for all transitions is crude, and those within an ion's own shell, which colour many such crystals, are missing. If p, d or f levels of Bi form a band edge, spin–orbit coupling mixes them, which can brighten a weak or forbidden transition, though not one that parity forbids, and can shrink the spread between polarisations.", "The onsets share the error of HSE06's gap. In our tests on 44 magnetic insulators of 3d metals, HSE06 missed the measured gap, mostly an edge of absorption, by 0.7 eV on average, and was usually too wide.", "The remaining notes are on the crystal's structure and ground state.", "In our tests on oxides, the gap in r²SCAN with a U missed measured ones by 0.5 eV on average, and was about as often too wide as too narrow.", "r²SCAN+U can choose the wrong magnetic order, or give one to a crystal that really has none."], "caution": "Some of these results are doubtful; see the notes after them.", "values": {"refractive_index_at_long_wavelengths": 2.29, "electronic_permittivity": 5.27, "refractive_index_at_589_nm": 2.38, "refractive_index_at_589_nm_by_polarisation": {"along b": 2.37, "along a": 2.38, "perpendicular to the ab plane": 2.41}, "birefringence_at_long_wavelengths": 0.029, "birefringence_at_589_nm": 0.042, "abbe_number": null, "onset_of_direct_absorption_at_1_per_μm_eV": 3.23, "onset_above_band_gap_eV": 0.74, "onset_of_direct_absorption_at_10_per_μm_eV": 4.59, "direct_absorption_at_589_nm_per_μm": 0, "efficiency_of_an_ideal_solar_cell_0.5_μm_thick_by_direct_absorption_percent": 3.2}, "structure": {"cell": {"a": 14.441, "b": 10.194, "c": 10.191, "beta": 134.83}, "sites": [["Bi", "4c", 0.0167, 0, 0.3354], ["Bi", "4c", 0.019, 0.648, 0.7005], ["Bi", "4c", 0.1744, 0.3089, 0.8511], ["Bi", "4c", 0.1761, 0.1439, 0.1942], ["Bi", "4c", 0.1786, 0.5048, 0.1616], ["Bi", "4c", 0.1881, 0.343, 0.5124], ["Mn", "2a", 0, 0.8256, 0], ["O", "4c", 0.0092, 0.4593, 0.258], ["O", "4c", 0.014, 0.1892, 0.7645], ["O", "4c", 0.0999, 0.9261, 0.0028], ["O", "4c", 0.1093, 0.7437, 0.2239], ["O", "4c", 0.1312, 0.071, 0.6204], ["O", "4c", 0.1351, 0.5761, 0.6473], ["O", "4c", 0.1955, 0.6336, 0.002], ["O", "4c", 0.197, 0.0244, 0.3955], ["O", "4c", 0.2463, 0.3166, 0.3765], ["O", "4c", 0.2457, 0.3399, 0.1115]], "relaxed_in": "r²SCAN+U (U = 1.7 eV on Mn)", "starting_structure": "a measured one from the Crystallography Open Database"}, "ground_state": {"method": "r²SCAN+U", "program": "dft", "energy_above_hull_meV_per_atom": 23, "magnetic_order": "ferromagnetic", "kind_of_order_is_decided_in_this_method": false}, "notes_on_the_results": {"notes": ["Every transition is moved up by 1.21 eV, which makes the least direct gap 2.54 eV, as in HSE06. The band gap in HSE06 is 2.49 eV, and without phonons nothing is absorbed between the two.", "The transition across r²SCAN+U's least direct gap, at Γ, is forbidden or nearly so: its Kane energy 2|p|²/m is under 0.01 eV. The first transition at that point whose mean Kane energy is 1 eV or more lies 2.09 eV higher.", "Direct absorption that is under 1 per μm, but can still matter in a thick piece, begins at the least direct gap of 2.54 eV.", "Some polarisation reaches 1 per μm at 2.78 eV, but from 2.89 to 3.21 eV none does, and only at 3.34 eV do they all. The first polarisation lies perpendicular to the ab plane and the last along b, 90° apart. In between, the strongest absorption falls back to 0.00 per μm, at 3.02 eV.", "Up to 10 eV, the mean ε₂, smoothed, has peaks of 0.55 at 3.4 eV and 8.9 at 6.7 eV.", "The mean index rises by 0.0786 from 656 to 486 nm, for an Abbe number of 17.6, which doesn't count, since the crystal absorbs at or near those wavelengths.", "Sunlight (AM1.5G) offers 6.3 mA/cm² above the band gap of 2.49 eV, of which a film 500 nm thick on a mirror, with no reflection at its front, absorbs 1.6. With only the radiative loss of a perfect absorber with that gap, a film's efficiency would be 3.2%.", "A weaker band lies below the main absorption, and the onset at 1 per μm may be either's.", "The remaining notes are on the crystal's structure and ground state.", "An atom of Mn has a shortest bond of 1.75 Å, against 1.91 in the starting structure. So it may have ended in a lower spin state than the real crystal's, and then the structure, moments and gap aren't the real one's.", "The crystal's relaxation began in space group I23 with 33 atoms in the primitive cell, and didn't keep that symmetry.", "The magnetic order is undecided, since the lowest states are too close to rank with confidence. The spins lie 8.8 Å or more apart and hardly couple, so they would be paramagnetic at all but the lowest temperatures.", "The gap depends on the order: in r²SCAN+U and on the same k-points, another state, with opposed spins and no net moment, has a gap that is 0.06 eV wider."]}, "run_times": {"this_property": ["HSE06 single point with band energies (33 atoms, 18 k-points, bands at 8 k-points, spin-polarised): 2.9 min on 32 vCPUs (AMD EPYC).", "r²SCAN+U single point with independent-particle optics, 2 runs (33 atoms, 120 k-points, spin-polarised): 6.2 min (1 k-point for the optics, 49 empty bands) and 61 min (114 empty bands) on 16 vCPUs (AMD EPYC).", "Together these used 19 vCPU-hours."]}}